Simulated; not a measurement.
{"fragment": "Ti(cyclo[CCHCHCHCH])", "formula": "TiC5H4", "face": "TiN(100)", "about": "Part of a network of reactions for the thermal atomic layer deposition of TiN on itself. The slab was cut from the crystal at rev-vdW-DF2's lattice (a = 4.230 Å), and is 6.4 Å thick, with its lowest 50% of atoms held and N and Ti outermost. In rev-vdW-DF2 it had the lowest surface energy of 6 endings with the film's own formula, of 6 low-index faces that aren't polar, each in its smallest cell. In rev-vdW-DF2's tests of this slab with Cl, CO and an adatom, a finer k-mesh than the energies' moved an energy of adsorption by up to 0.03 eV (1.4%), a wider cell (where the site was the same) by 0.010 eV (0.5%), and more held layers by 0.12 eV (6.2%), where the percentages are of those energies' mean size. Its low work function can bring the program's warning of density in the vacuum, but 7.5 Å more vacuum moved the energies of NH₃, NH₂ and Br by under 0.001 eV (0.1% of their binding). Vibrations are taken on a rigid slab, so by the reduced mass the stretch of a bond to one of its N, other than H's, can be a quarter or more too low.", "method": "Plane-wave PAW DFT. rev-vdW-DF2 made the structures and vibrations, from starts that learned potentials proposed, and r²SCAN+rVV10, optB88-vdW and RPBE are single points on those structures. optB88-vdW is close kin to rev-vdW-DF2, so their agreement shows little, and RPBE has no dispersion, so it binds large fragments too weakly. A star marks what is adsorbed. Each fragment is alone in its cell on a clean face, where a film that grows is crowded and rough. Energies are electronic, with no zero-point energy unless they say so. The slab is Ti48N48, with its lowest 48 atoms held, in a cell of 1.07 nm² by 25 Å, with a dipole correction. Its k-mesh is 2×2 shifted for structures and 3×3 for energies, which are extrapolated from a Gaussian smearing of 0.2 eV. Each energy had a search for lower electronic states. rev-vdW-DF2's also tested for a magnet, and the other methods have spin only where it found one. Free molecules and solids were relaxed in rev-vdW-DF2 too, in cells and meshes of their own, and each method has one cutoff for them and the slab. Atoms count as bonded within 1.22 times the sum of their covalent radii plus 0.1 Å, and hollows of different stacking aren't told apart. Wavenumbers are with the slab held still, so by the reduced mass the stretch of a bond to one of its atoms is too low, by up to about half where that atom is much the lighter.", "search": "The learned potential PET-MAD relaxed 112 starts, which were made by docking it at random sites. It then tried 96 changes to the lowest. Another learned potential relaxed 144 more starts. DFT relaxed 2 of the proposed structures.", "known_errors": ["Against 9 binding energies of H, O and small molecules on Ru, Rh and Ir, derived from measurements, the mean absolute error was 0.33 eV (29% of the mean size) in rev-vdW-DF2, 0.49 (43%) in r²SCAN+rVV10, 0.33 (29%) in optB88-vdW and 0.29 (25%) in RPBE. In rev-vdW-DF2, all of them were too strong. RPBE's error is mostly that of NH₃ and two alkanes, which it binds too weakly or not at all. In rev-vdW-DF2, 7 differences between them of over 0.2 eV (0.61 on average) were 25% off, and 100% had the right sign. So rev-vdW-DF2 missed our pass mark (0.2 eV and 25%, with differences under 50% off and 85% right in sign). Trends between faces are barely tested. No measured case had a halogen, a precursor or a large ligand, or was on Mo or a compound.", "In all 26 whole reactions that were checked against tabulated enthalpies (of metal halides, carbonyls and RuO₄), all four methods put the way from the gaseous precursor to the film too far uphill, by a mean 1.6 to 1.9 eV a molecule (47% to 57% of the mean size). Their spread doesn't show this error, and how it's shared among the steps is unknown.", "A random 75 early fragments were searched again, about three times as hard and from another seed. In rev-vdW-DF2 that found a state over 0.1 eV lower (3% of a mean formation energy) in 6 of them, by at most 0.8 eV. The larger ones among them had had about 50 to 65 starts on PET-MAD, where later ones have 112."], "formation_energy_eV": {"reaction": "Ti(solid) + 5 CH4(g) → Ti(cyclo[CCHCHCHCH])* + 8 H2(g)", "rev-vdW-DF2": 5.93, "r²SCAN+rVV10": 6.28, "optB88-vdW": 5.77, "RPBE": 7.27, "range": "1.50 eV, 24% of their mean size (0.51 eV without RPBE)", "signs": "agree"}, "in_rev-vdW-DF2": {"bonded": "Ti to 1 N and 4 Ti; C to 1 Ti", "bonds_to_the_slab_Å": {"Ti1–N(s)": [1.96], "Ti1–Ti(s)": [2.91, 3.01, 3.02, 3.02], "C2–Ti(s)": [2.18]}, "own_bonds_Å": {"Ti1–C2": 2.18, "Ti1–C3": 2.28, "C2–C3": 1.45, "Ti1–C5": 2.43, "C3–C5": 1.42, "Ti1–C7": 2.43, "C5–C7": 1.42, "Ti1–C9": 2.28, "C2–C9": 1.45, "C7–C9": 1.42}, "bader_charge_e": 0.02, "bader_charges_e": {"Ti1": 1.13, "C2": -0.5, "C3": -0.2, "C5": -0.16, "C7": -0.16, "C9": -0.2}, "work_function_eV": {"clean": 3.17, "with_it": 3.47}, "d_band_centre_of_the_bonded_atoms_when_clean_eV": 0.79, "moment_of_the_cell_μB": 1.83, "largest_move_of_a_slab_atom_Å": 0.22, "wavenumbers_cm-1": "61 69 88 160 195 214 296 347 419 589 648 770 774 811 827 831 866 997 1012 1040 1098 1133 1252 1310 1376 1395 3096 3101 3111 3122", "poses_and_their_eV_above_it_on_the_structures_mesh": [["Ti to 1 N and 4 Ti; C to 1 Ti", 0.0], ["Ti to 2 N and 2 Ti; C to 1 Ti", 0.47]], "structure_Å": "Ti1 0.00 0.00 1.96; C2 -2.12 -0.42 2.23; C3 -1.88 0.80 2.97; H4 -2.27 1.78 2.69; C5 -1.05 0.54 4.09; H6 -0.68 1.27 4.81; C7 -0.77 -0.85 4.10; H8 -0.15 -1.37 4.84; C9 -1.43 -1.44 2.99; H10 -1.40 -2.50 2.73; Ti(s) -2.30 -0.47 0.06; Ti(s) 0.27 -2.18 -0.11; Ti(s) -0.59 2.11 -0.11; Ti(s) 2.01 0.39 -0.10; N(s) -0.14 -0.03 0.00"}, "run_times": ["a search for a fragment's poses with the learned potential PET-MAD (106 atoms): 712 s on 16 vCPUs (AMD EPYC).", "relaxations with a learned potential, and not DFT (106 atoms): 29 s on one shared H100.", "rev-vdW-DF2 relaxation of a slab, 3 runs (96 to 106 atoms): 72 to 439 s each on 16 vCPUs (AMD EPYC, Intel Xeon).", "rev-vdW-DF2 single point on a slab, with a search for lower electronic states, 2 runs (96 atoms): 53 to 339 s each on 16 vCPUs (AMD EPYC, Intel Xeon).", "r²SCAN+rVV10 single point on a slab, with a search for lower electronic states (96 atoms): 141 s on 16 vCPUs (AMD EPYC).", "optB88-vdW single point on a slab, with a search for lower electronic states (96 atoms): 53 s on 16 vCPUs (AMD EPYC).", "RPBE single point on a slab, with a search for lower electronic states (96 atoms): 125 s on 16 vCPUs (Intel Xeon).", "rev-vdW-DF2 single point on a slab, with a search for lower electronic states (106 atoms): 376 s on 32 vCPUs (AMD EPYC).", "rev-vdW-DF2 force constants of an adsorbate by finite differences in the DFT code, 2 runs (106 atoms): 851 to 1,090 s each on 16 vCPUs (AMD EPYC, Intel Xeon).", "r²SCAN+rVV10 single point on a slab, with a search for lower electronic states (106 atoms): 498 s on 32 vCPUs (AMD EPYC).", "optB88-vdW single point on a slab, with a search for lower electronic states (106 atoms): 234 s on 32 vCPUs (AMD EPYC).", "RPBE single point on a slab, with a search for lower electronic states (106 atoms): 249 s on 32 vCPUs (AMD EPYC)."]}